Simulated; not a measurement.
{"formula": "SrRhTeO6", "space_group": "P312", "property": "effective masses", "method": {"name": "r²SCAN without spin–orbit coupling or phonons, as the bare bands' conductivity masses, averaged over each edge's carriers at 300 K", "program": "The DFT code and BoltzTraP2 26.3.1", "known_error": "We have no test on magnets or on bands as narrow as its electrons' and holes', whose masses depend strongly on the functional, and whose real carriers often hop as small polarons."}, "notes": ["A carrier's mass is the harmonic mean over directions.", "The distance to the next band is the least at one k-point, among the states within 0.1 eV of the edge.", "The masses are averaged over magnetic domains.", "A density-of-states mass is that of one band with both spins which would hold as many carriers.", "Spin–orbit coupling on its heavy atoms can change the masses markedly.", "The moments are held in their order, which a real crystal may have lost at 300 K. Another order, even of nearly the same energy, can halve or double a heavy mass.", "Coordinates of k are in the reciprocal axes of the conventional cell.", "The remaining notes are on the crystal's structure and ground state.", "The ground state's two gaps alone don't show whether spin–orbit coupling has inverted the bands.", "The magnetic orders were compared without spin–orbit coupling, which is strong on Rh, and can change which is lowest.", "r²SCAN can choose the wrong magnetic order, or give one to a crystal that really has none."], "caution": "Some of these results are doubtful; see the notes after them.", "structure": {"cell": {"a": 5.209, "c": 5.4}, "sites": [["Sr", "1a", 0, 0, 0], ["Rh", "1d", "1/3", "2/3", 0.5], ["Te", "1f", "2/3", "1/3", 0.5], ["O", "6l", 0.3778, 0.0073, 0.7012]], "relaxed_in": "r²SCAN", "starting_structure": "a calculated one, made by putting other elements into a structure from the Materials Project or the Crystallography Open Database and relaxing it with the learned potential PET-OMat"}, "values": {"electron_mass_mₑ": 8.1, "electron_masses_by_direction_mₑ": {"in the ab plane": 6.1, "along c": 23}, "electron_density_of_states_mass_mₑ": 8.4, "effective_density_of_conduction_states_at_300_K_per_cm3": 6.1e+20, "conduction_bottom_at": "near k = (0.17, 0, 0)", "distance_to_the_next_conduction_band_of_its_spin_eV": 2.18, "distance_to_the_conduction_bottom_of_the_other_spin_eV": 1.98, "hole_mass_mₑ": 3.1, "hole_masses_by_direction_mₑ": {"in the ab plane": 2.8, "along c": 3.9}, "hole_density_of_states_mass_mₑ": 1.9, "effective_density_of_valence_states_at_300_K_per_cm3": 6.5e+19, "valence_top_at": "M", "distance_to_the_next_valence_band_of_its_spin_eV": 0.33, "distance_to_the_valence_top_of_the_other_spin_eV": 0.23}, "ground_state": {"method": "r²SCAN", "program": "dft", "energy_above_hull_meV_per_atom": 9, "magnetic_order": "ferromagnetic", "kind_of_order_is_decided_in_this_method": false}, "notes_on_the_results": {"notes": ["HSE06 puts the conduction bottom at Γ, so the electrons' masses may differ from these.", "The gap of these bands, 0.32 eV, is well under HSE06's, 1.80, but HSE06 can overstate the gaps of such compounds, so either may be the nearer.", "The real crystal may be a metal, without these band edges.", "The remaining notes are on the crystal's structure and ground state.", "The magnetic order is undecided, since the lowest states are too close to rank with confidence.", "A distortion to a lower symmetry strains the crystal by up to 1.4% and shifts atoms by up to 0.05 Å, which is averaged out in the structure that is given.", "Without a U, the gap in r²SCAN of a compound with moments on an open d shell can be several times too narrow."]}, "run_times": {"this_property": ["r²SCAN single point with band energies, 6 runs (9 atoms, 300 k-points, spin-polarised): from 11 s (bands at 8 k-points) to 25 s (bands at 320 k-points) on 16 vCPUs (AMD EPYC), summing to 1.9 min.", "BoltzTraP2, band interpolation and Boltzmann transport (9 atoms, 5 bands, 387 irreducible k-points): 9 s on 4 vCPUs (AMD EPYC).", "Together these used 30 vCPU-minutes."]}}